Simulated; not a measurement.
{"material": "amorphous SiO₂/largely crystalline HfO₂ with an oxide layer of 75% Te and 25% La", "family": "dipole layers between amorphous silica and largely crystalline hafnia", "design": {"dopant": "Te", "codopant": "La", "share": 25}, "added_cations_1e14_per_cm2": {"La": 1.81, "Te": 5.44}, "method": "Learned potentials made this structure. NEP89 quenched the two films, and PET-MAD relaxed them, and then, with every mass set to 25 u, melted the middle of the stack at 5000 K, held it at 3200 K for 4.5 ps, cooled it to 1400 K in 9 ps and then to 100 K, and relaxed it. r²SCAN at 500 eV (PAW, Γ point, dipole correction) then relaxed it for up to 12 steps, towards 0.12 eV/Å. Atoms tagged 0 stayed where the potentials put them, and those tagged 2 moved as one body. The undoped stacks' and crystalline oxides' values were calculated beforehand in the DFT code, with the same PAW files. A threshold shift is the vacuum step of a blank, which is the same stack with a layer of HfO₂, less this stack's.", "check_against_measurements": "This method missed its check: for six elements, differences between mean shifts were 0.32 V off, where 0.25 was allowed and predicting no change gives 0.44. That supports a large change's direction, and not its size. The other quantities are unchecked. No measured shift was compared for Te.", "limits": "There is no silicon channel, gate metal or fixed charge, and the layer was put at the interface by hand. The potentials have no explicit long-range electrostatics. PET-MAD's energies favour large dipoles more than r²SCAN's do, so it probably exaggerates differences between layers. The slab's free faces can set its gap. The melt's height is fixed by an assumed volume for each oxide, which the added thickness mostly repeats.", "note": "This is one small glass. Its step scatters from glass to glass by 0.6 to 1.2 V, depending on the layer, so only the mean of many is a prediction. A state's shares are as the DFT code divides it among the atoms, and another division would give other shares.", "zero_of_the_shifts": "The blank only adds HfO₂ to HfO₂, which should shift nothing, yet its vacuum step lies 0.26 ± 0.05 V from that of the stack with no layer, for an unknown cause. So the zero of these shifts is unsure by about that much, and those from the blank were mostly more negative than the measured ones.", "threshold_shift_of_all_cells_V": {"mean": -0.716, "standard_error": 0.081, "cells": 128, "mean_from_the_stack_with_no_layer": -0.451}, "r2SCAN": {"vacuum_step_hafnia_less_silica_eV": -0.513, "slab_gap_eV": 2.863, "highest_filled_state_shares": {"O": 0.95, "Si": 0.01, "Hf": 0.03, "Te": 0.01, "La": 0.0}, "lowest_empty_state_shares": {"O": 0.45, "Si": 0.03, "Hf": 0.01, "Te": 0.49, "La": 0.02}, "threshold_shift_V": -0.915, "largest_force_left_eV_per_angstrom": 0.098, "dopants": {"La": {"effective_coordination_number": 6.15, "oxygen_bond_angstrom": 2.486, "share_of_its_oxygens_on_Si": 0.38, "share_of_its_oxygens_on_Hf": 0.54}, "Te": {"effective_coordination_number": 3.3, "oxygen_bond_angstrom": 1.932, "share_of_its_oxygens_on_Si": 0.43, "share_of_its_oxygens_on_Hf": 0.52}}, "Si_O_Si_bridges": 43, "oxygens_on_one_Si": 12, "O_O_bonds": 0}, "structure_from_the_learned_potentials": {"cell_angstrom": [10.5, 10.5, 30.0], "elements": "O Si Si Si O O O Si O O O Si Si O Si O Si Si Si O Si O O Si O O O Si Si O O O O O Si O O Si O O Si O O O O Si O O Si O O O O Si O Si O O O Si Si O O Si O O O O O O O O O O O O O O O Hf O O O Hf O O O Hf O O Hf O Hf O O O O Hf O O O Hf O O Hf O O Hf Hf Hf O O O Hf O Hf O O O O O Hf Hf Hf Hf O O O Hf Hf O O Hf O O O Hf Hf Hf O Hf O O O O O O Te Te Te O O O Te O O O O O Te La O Te La O O O", "tags": "00111100000110111001000110100110001110100111110011010100111110001101111012212111111212121221211121122221122121122121221212122111122212221121222111111111111111111111111", "positions_angstrom": [[3.377, 3.662, 5.933], [4.443, 4.417, 6.917], [7.209, 6.628, 9.067], [6.134, 2.759, 11.966], [6.64, 4.374, 12.561], [2.18, 7.214, 11.784], [4.053, 10.207, 8.382], [3.452, 9.07, 7.379], [10.32, 10.194, 5.746], [0.429, 7.787, 7.03], [9.6, 4.135, 7.244], [8.616, 2.352, 13.6], [4.543, 9.883, 9.934], [0.727, 4.237, 5.289], [10.499, 3.267, 17.309], [3.546, 0.399, 10.762], [0.942, 8.138, 11.304], [1.226, 7.245, 8.378], [0.24, 4.218, 8.363], [9.039, 4.145, 17.783], [5.361, 7.169, 6.861], [0.87, 9.965, 8.201], [9.397, 2.346, 5.256], [8.437, 8.079, 11.436], [0.947, 1.146, 10.014], [4.699, 8.564, 6.475], [7.095, 1.702, 11.048], [9.644, 3.925, 5.658], [10.428, 0.563, 8.877], [1.366, 9.665, 11.651], [8.938, 0.274, 9.583], [4.219, 6.012, 6.794], [7.773, 5.666, 7.889], [6.551, 6.678, 5.869], [1.973, 0.562, 11.128], [5.43, 3.427, 10.609], [10.238, 3.67, 9.796], [0.819, 9.331, 6.701], [4.692, 2.39, 12.751], [2.749, 7.837, 8.216], [1.814, 3.294, 6.136], [8.98, 5.08, 11.54], [1.894, 1.568, 12.441], [3.747, 6.898, 18.976], [7.541, 7.006, 12.325], [3.799, 7.047, 11.44], [6.019, 4.172, 6.524], [0.948, 5.666, 8.474], [7.55, 0.248, 10.508], [6.137, 10.186, 9.88], [9.992, 1.498, 7.623], [9.973, 7.899, 11.964], [1.41, 1.772, 5.725], [4.177, 4.212, 10.021], [2.364, 9.515, 6.25], [7.235, 5.285, 6.379], [4.537, 6.682, 12.819], [2.857, 3.41, 10.647], [0.666, 7.874, 9.746], [10.016, 3.858, 11.388], [7.421, 5.492, 11.692], [4.112, 3.984, 8.442], [5.928, 7.349, 8.389], [10.37, 1.303, 6.042], [6.731, 5.636, 10.245], [0.867, 4.224, 12.21], [1.483, 3.366, 7.734], [8.226, 7.655, 9.841], [4.299, 8.414, 10.643], [5.41, 4.92, 17.406], [3.94, 5.77, 10.417], [8.346, 4.826, 5.263], [9.371, 2.597, 12.18], [3.413, 5.334, 22.927], [10.412, 0.083, 22.924], [9.044, 9.089, 20.805], [6.912, 7.861, 22.736], [5.226, 3.098, 15.351], [3.036, 3.853, 20.327], [3.239, 2.978, 16.619], [3.849, 1.882, 18.353], [1.271, 8.97, 20.542], [6.766, 6.667, 19.043], [10.413, 3.86, 24.312], [9.393, 9.563, 16.107], [8.661, 2.566, 24.684], [8.755, 1.301, 21.001], [1.662, 1.197, 23.206], [3.414, 1.246, 15.387], [5.162, 7.819, 24.692], [3.413, 3.859, 24.309], [5.185, 7.258, 21.082], [5.164, 1.196, 23.206], [6.652, 1.636, 18.756], [2.659, 4.65, 17.702], [3.395, 7.152, 15.667], [3.411, 2.608, 22.723], [5.234, 0.126, 18.401], [5.19, 1.545, 21.055], [1.666, 5.006, 24.743], [3.412, 0.081, 22.921], [8.663, 6.452, 23.224], [1.662, 2.566, 24.677], [10.314, 5.409, 20.072], [3.308, 1.934, 20.375], [8.663, 10.263, 24.74], [10.413, 5.336, 22.931], [7.098, 8.112, 20.608], [10.412, 9.116, 24.319], [1.695, 5.004, 19.462], [0.109, 7.007, 15.736], [5.163, 2.565, 24.678], [10.405, 2.612, 22.725], [8.552, 5.467, 19.205], [5.163, 5.005, 24.742], [10.39, 7.451, 20.641], [10.404, 7.863, 22.737], [8.66, 7.82, 24.698], [1.345, 2.474, 16.547], [6.911, 2.609, 22.724], [10.472, 10.134, 18.486], [8.662, 1.199, 23.209], [7.064, 2.253, 20.58], [5.165, 6.448, 23.22], [6.914, 3.858, 24.312], [6.485, 9.524, 19.432], [0.681, 3.355, 18.78], [1.572, 1.171, 21.016], [1.876, 5.945, 16.363], [3.413, 9.114, 24.315], [6.915, 5.334, 22.928], [1.664, 10.262, 24.737], [10.394, 0.073, 20.376], [5.162, 10.261, 24.738], [1.66, 7.82, 24.69], [8.664, 5.007, 24.744], [10.464, 8.378, 17.428], [3.295, 8.184, 20.558], [6.913, 9.114, 24.318], [7.27, 4.079, 19.903], [1.663, 6.449, 23.22], [6.914, 0.081, 22.924], [3.41, 7.859, 22.735], [8.475, 6.585, 21.12], [7.02, 2.098, 13.397], [9.276, 7.433, 18.729], [4.528, 9.251, 17.044], [10.372, 0.61, 15.724], [5.216, 1.258, 14.667], [2.598, 3.332, 12.525], [1.822, 6.567, 21.033], [9.483, 1.929, 16.865], [8.738, 3.537, 14.688], [3.334, 9.081, 15.641], [1.727, 9.209, 16.559], [0.224, 4.558, 16.104], [9.206, 0.977, 14.237], [1.258, 6.79, 18.123], [3.039, 4.585, 15.233], [5.145, 5.596, 19.198], [5.145, 5.551, 14.727], [7.78, 5.802, 15.714], [9.416, 5.514, 14.893], [7.11, 3.031, 16.979], [7.938, 9.605, 11.638], [6.041, 0.903, 16.404], [3.809, 9.972, 19.8]]}, "structure_after_r2SCAN": {"cell_angstrom": [10.5, 10.5, 30.0], "elements": "O Si Si Si O O O Si O O O Si Si O Si O Si Si Si O Si O O Si O O O Si Si O O O O O Si O O Si O O Si O O O O Si O O Si O O O O Si O Si O O O Si Si O O Si O O O O O O O O O O O O O O O Hf O O O Hf O O O Hf O O Hf O Hf O O O O Hf O O O Hf O O Hf O O Hf Hf Hf O O O Hf O Hf O O O O O Hf Hf Hf Hf O O O Hf Hf O O Hf O O O Hf Hf Hf O Hf O O O O O O Te Te Te O O O Te O O O O O Te La O Te La O O O", "tags": "00111100000110111001000110100110001110100111110011010100111110001101111012212111111212121221211121122221122121122121221212122111122212221121222111111111111111111111111", "positions_angstrom": [[3.377, 3.662, 5.933], [4.443, 4.417, 6.917], [7.222, 6.645, 9.061], [6.196, 2.791, 11.932], [6.708, 4.397, 12.538], [2.215, 7.22, 11.779], [4.053, 10.207, 8.382], [3.452, 9.07, 7.379], [10.32, 10.194, 5.746], [0.429, 7.787, 7.03], [9.6, 4.135, 7.244], [8.728, 2.392, 13.572], [4.554, 9.901, 9.931], [0.727, 4.237, 5.289], [10.786, 3.329, 17.147], [3.561, 0.423, 10.746], [0.974, 8.141, 11.3], [1.226, 7.245, 8.378], [0.24, 4.218, 8.363], [9.354, 4.266, 17.579], [5.361, 7.169, 6.861], [0.87, 9.965, 8.201], [9.397, 2.346, 5.256], [8.464, 8.104, 11.426], [0.954, 1.152, 10.004], [4.699, 8.564, 6.475], [7.136, 1.727, 11.005], [9.644, 3.925, 5.658], [10.428, 0.563, 8.877], [1.401, 9.667, 11.626], [8.948, 0.257, 9.57], [4.219, 6.012, 6.794], [7.773, 5.666, 7.889], [6.551, 6.678, 5.869], [1.989, 0.574, 11.116], [5.484, 3.466, 10.584], [10.262, 3.668, 9.791], [0.819, 9.331, 6.701], [4.781, 2.404, 12.74], [2.749, 7.837, 8.216], [1.814, 3.294, 6.136], [9.05, 5.117, 11.522], [1.924, 1.58, 12.424], [4.046, 6.879, 18.88], [7.586, 7.026, 12.317], [3.835, 7.057, 11.42], [6.019, 4.172, 6.524], [0.948, 5.666, 8.474], [7.565, 0.26, 10.494], [6.146, 10.203, 9.876], [9.992, 1.498, 7.623], [9.999, 7.934, 11.956], [1.41, 1.772, 5.725], [4.21, 4.23, 10.018], [2.364, 9.515, 6.25], [7.235, 5.285, 6.379], [4.623, 6.697, 12.764], [2.917, 3.423, 10.676], [0.673, 7.868, 9.747], [10.088, 3.89, 11.381], [7.488, 5.519, 11.676], [4.112, 3.984, 8.442], [5.928, 7.349, 8.389], [10.37, 1.303, 6.042], [6.771, 5.66, 10.246], [0.944, 4.237, 12.199], [1.483, 3.366, 7.734], [8.24, 7.683, 9.826], [4.311, 8.435, 10.63], [5.679, 4.934, 17.35], [3.964, 5.793, 10.381], [8.346, 4.826, 5.263], [9.443, 2.615, 12.132], [3.76, 5.411, 22.796], [10.759, 0.16, 22.793], [9.374, 9.148, 20.687], [7.259, 7.939, 22.606], [5.458, 3.087, 15.33], [3.351, 3.904, 20.168], [3.517, 3.004, 16.541], [4.184, 1.937, 18.246], [1.602, 9.022, 20.398], [7.078, 6.685, 18.921], [10.76, 3.937, 24.182], [9.618, 9.625, 16.025], [9.008, 2.644, 24.553], [9.098, 1.362, 20.875], [2.009, 1.274, 23.075], [3.676, 1.222, 15.365], [5.509, 7.896, 24.561], [3.76, 3.936, 24.178], [5.525, 7.312, 20.945], [5.511, 1.273, 23.076], [6.988, 1.616, 18.665], [2.921, 4.704, 17.548], [3.654, 7.205, 15.569], [3.758, 2.685, 22.592], [5.552, 0.141, 18.267], [5.53, 1.607, 20.933], [2.013, 5.084, 24.612], [3.759, 0.158, 22.79], [9.009, 6.529, 23.093], [2.009, 2.643, 24.546], [10.636, 5.485, 19.941], [3.646, 1.992, 20.268], [9.01, 10.34, 24.609], [10.76, 5.413, 22.8], [7.454, 8.163, 20.466], [10.758, 9.193, 24.188], [2.005, 5.064, 19.326], [0.31, 7.033, 15.62], [5.51, 2.642, 24.548], [10.752, 2.689, 22.594], [8.89, 5.531, 19.06], [5.51, 5.083, 24.611], [10.722, 7.51, 20.527], [10.75, 7.94, 22.607], [9.007, 7.897, 24.568], [1.616, 2.512, 16.401], [7.258, 2.687, 22.593], [10.777, 10.187, 18.369], [9.009, 1.277, 23.078], [7.404, 2.296, 20.462], [5.512, 6.525, 23.089], [7.261, 3.936, 24.181], [6.806, 9.494, 19.218], [0.956, 3.438, 18.625], [1.91, 1.23, 20.887], [2.127, 5.984, 16.215], [3.76, 9.192, 24.185], [7.262, 5.412, 22.798], [2.011, 10.339, 24.606], [10.73, 0.133, 20.261], [5.508, 10.339, 24.607], [2.007, 7.897, 24.56], [9.011, 5.085, 24.613], [10.729, 8.45, 17.318], [3.62, 8.228, 20.435], [7.26, 9.191, 24.187], [7.632, 4.077, 19.691], [2.01, 6.526, 23.09], [7.26, 0.159, 22.793], [3.757, 7.937, 22.604], [8.799, 6.63, 20.986], [7.136, 2.135, 13.345], [9.562, 7.507, 18.628], [4.738, 9.303, 16.922], [10.57, 0.666, 15.613], [5.462, 1.258, 14.629], [2.665, 3.319, 12.54], [2.158, 6.621, 20.904], [9.75, 1.988, 16.774], [8.862, 3.596, 14.63], [3.577, 9.128, 15.507], [1.962, 9.241, 16.383], [0.499, 4.571, 15.878], [9.316, 1.025, 14.209], [1.539, 6.845, 17.967], [3.326, 4.621, 15.122], [5.47, 5.624, 19.136], [5.391, 5.591, 14.671], [8.008, 5.911, 15.638], [9.621, 5.594, 14.803], [7.376, 3.079, 16.953], [7.945, 9.624, 11.632], [6.362, 0.908, 16.306], [4.148, 10.014, 19.686]]}, "run_times": ["melt and quench of 2 cells with the learned potential PET-MAD, 64 runs (167 atoms): 2,096 to 5,328 s each on 4 vCPUs (AMD EPYC, Intel Xeon).", "r²SCAN relaxation, 128 runs (167 atoms): 142 to 1,165 s each on 16 vCPUs (AMD EPYC, Intel Xeon).", "HSE06 single point, 4 runs (167 atoms): 651 to 1,505 s each on 16 vCPUs (AMD EPYC, Intel Xeon)."]}